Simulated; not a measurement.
{"formula": "MgCu2", "space_group": "Fd-3m", "property": "relaxed structure and ground state", "method": {"name": "PBEsol", "program": "VASP 6.6.1", "in_general": "The crystal is relaxed with density functional theory in VASP, a plane-wave PAW code, using PBEsol, a GGA functional, with spin. DFT starts from a learned potential's guess (PET-MAD or PET-OMat) where that lies near the starting structure, and from the starting structure too where the guess goes far. A few collinear magnetic orders are tried wherever a moment survives, and the relaxation keeps the starting symmetry unless such an order lowers it. All this is at 0 K, for perfectly ordered crystals, without zero-point energy, spin–orbit coupling, a Hubbard U or long-range dispersion forces. VASP gives the energies, forces and stresses, and our own optimiser moves the atoms and the cell, with the stress corrected for the finite cutoff."}, "structure": {"origin_choice": 2, "cell": {"a": 6.947}, "sites": [["Mg", "8a", 0.125, 0.125, 0.125], ["Cu", "16d", 0.5, 0.5, 0.5]], "relaxed_in": "PBEsol", "starting_structure": "a measured one from the Crystallography Open Database", "before_relaxation": {"space_group": "Fd-3m", "origin_choice": 2, "cell": {"a": 7.021}, "sites": [["Mg", "8a", 0.125, 0.125, 0.125], ["Cu", "16d", 0.5, 0.5, 0.5]]}}, "values": {"volume_Å3_per_atom": 13.97, "density_g_per_cm3": 6.0, "formation_energy_eV_per_atom": -0.134, "band_gap_eV": 0.0, "magnetic_order": "none"}, "measured": ["Measured at an unlisted temperature: a = 7.021 Å (Zeitschrift für Metallkunde 43, 396, 1952; COD 1524810). The relaxed volume is 3.1% smaller."], "notes_on_the_results": {"notes": ["Relaxed MgCu₂: space group Fd-3m, 6 atoms in the primitive cell, 13.97 Å³ per atom, 6.00 g/cm³", "Neighbours: Mg has 12 Cu at 2.88 Å and 4 Mg at 3.01 Å. Cu has 6 Cu at 2.46 Å and 6 Mg at 2.88 Å [icosahedron].", "Formation energy: −0.134 eV per atom, from hcp Mg (space group P6_3/mmc) and fcc Cu (space group Fm-3m).", "Magnetism: no moments. No lower state came from starting with parallel spins.", "Band gap (PBEsol): none, so it is a metal. The density of states at the Fermi level, averaged over about 0.1 eV, is 0.39 per eV per atom."]}, "run_times": {"this_calculation": ["VASP, PBEsol single point, 4 runs (6 atoms): from 12 s (7×7×7 k-mesh, light settings) to 25 s (7×7×7 k-mesh, spin-polarised, light settings) on 16 vCPUs (AMD EPYC), summing to 66 s.", "The learned potential PET-OMat, finite-difference Hessian to precondition DFT's relaxation (6 atoms): 8 s on 4 vCPUs (Intel Xeon).", "VASP, PBEsol relaxation (6 atoms, 6×6×6 k-mesh, 3 steps): 33 s on 16 vCPUs (Intel Xeon).", "VASP, PBEsol single point with band energies (6 atoms, 8×8×8 k-mesh, bands at 68 k-points): 26 s on 16 vCPUs (AMD EPYC).", "Together these used 34 vCPU-minutes."]}}